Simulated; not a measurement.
{"formula": "RbNpNbO6", "space_group": "Imma", "property": "effective masses", "method": {"name": "r²SCAN without spin–orbit coupling or phonons, as the bare bands' conductivity masses, averaged over each edge's carriers at 300 K", "program": "The DFT code and BoltzTraP2 26.3.1"}, "notes": ["A carrier's mass is the harmonic mean over directions.", "The distance to the next band is the least at one k-point, among the states within 0.1 eV of the edge.", "The moments are held in their order, which a real crystal may have lost at 300 K. Another order, even of nearly the same energy, can halve or double a heavy mass.", "Values are capped at 50 mₑ. A heavier mass is only rough, and the interpolation's noise can make it far too light.", "In reality an actinide's 5f bands are much changed by spin–orbit coupling and by correlation, which are left out, so the figures for any edge that is made of them are only a rough guide.", "The remaining notes are on the crystal's structure and ground state.", "A partly filled 5f shell has several states in r²SCAN, and a calculation can end in one that is up to 0.1 eV per atom above the lowest, with another gap and another ranking of the magnetic orders.", "The ground state's moments on neptunium are the spins alone, without the orbital moments that spin–orbit coupling brings. The real moments on neptunium, and their order, may be quite different, or they may vanish.", "r²SCAN puts the filled 5f levels of neptunium too high and the empty ones too low, so the real gap may be much wider than r²SCAN's, as it was by 1.5 to 2 eV in our tests of three dioxides.", "With spin–orbit coupling a gap in r²SCAN is usually too narrow, so it needn't be nearer the real one than the gap without.", "r²SCAN can choose the wrong magnetic order, or give one to a crystal that really has none."], "caution": "Some of these results are doubtful; see the notes after them.", "values": {"electron_mass_mₑ": 2.1, "electron_masses_by_direction_mₑ": {"along a": 1.9, "along c": 2.1, "along b": 2.4}, "electron_density_of_states_mass_mₑ": 1.8, "effective_density_of_conduction_states_at_300_K_per_cm3": 6.2e+19, "distance_to_the_next_conduction_band_of_its_spin_eV": 0.02, "hole_mass_mₑ": "over 50", "hole_masses_by_direction_mₑ": {"along b": "over 50", "along a": "over 50", "along c": "over 50"}, "hole_density_of_states_mass_mₑ": 39, "effective_density_of_valence_states_at_300_K_per_cm3": 6e+21, "distance_to_the_next_valence_band_of_its_spin_eV": 0.0}, "structure": {"cell": {"a": 7.412, "b": 7.763, "c": 10.67}, "sites": [["Rb", "4e", 0, 0.25, 0.6099], ["Np", "4a", 0, 0, 0], ["Nb", "4c", 0.25, 0.25, 0.25], ["O", "4e", 0, 0.25, 0.3067], ["O", "4e", 0, 0.25, 0.925], ["O", "16j", 0.1956, 0.0662, 0.125]], "relaxed_in": "r²SCAN", "starting_structure": "a calculated one from the Alexandria database"}, "ground_state": {"method": "r²SCAN", "program": "dft", "energy_above_hull_meV_per_atom": 31, "magnetic_order": "antiferromagnetic"}, "notes_on_the_results": {"notes": ["Holes: 3400 mₑ along b, 21000 along a and 36000 along c, with a harmonic mean of 8100. Their density-of-states mass, with all bands and valleys, is 38.6 mₑ. Two bands of one spin meet at the edge, to within 5 meV.", "The gap of these bands, 1.83 eV, is well under HSE06's, 3.23, so their edges may be other states than the real ones, or have other shapes.", "The magnetic cell is twice as large as the crystal's primitive cell. That folds the bands, so the next band can be the same one, brought from another wavevector.", "The remaining notes are on the crystal's structure and ground state.", "The ground state's band edges weren't searched for again with spin–orbit coupling, so its gap with that may be too wide."], "on_the_method": {"known_error": "We have no test on magnets or on bands as narrow as its holes', whose masses depend strongly on the functional, and whose real carriers often hop as small polarons."}}, "run_times": {"this_property": ["r²SCAN single point with band energies, 8 runs (36 atoms, 64 k-points, spin-polarised): from 74 s (bands at 26 k-points) to 6.0 min (bands at 160 k-points) on 16 vCPUs (Intel Xeon), summing to 31 min.", "BoltzTraP2, band interpolation and Boltzmann transport (36 atoms, 28 bands, 303 irreducible k-points): 8 s on 4 vCPUs (AMD EPYC).", "Together these used 8.4 vCPU-hours."]}}